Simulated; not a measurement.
{"formula": "Ca2CoPoO6", "space_group": "P2_1/c", "property": "effective masses", "method": {"name": "r²SCAN+U without spin–orbit coupling or phonons, as the bare bands' conductivity masses, averaged over each edge's carriers at 300 K", "program": "The DFT code and BoltzTraP2 26.3.1", "known_error": "We have no test on magnets, whose masses depend strongly on the functional and the U."}, "notes": ["A carrier's mass is the harmonic mean over directions.", "The distance to the next band is the least at one k-point, among the states within 0.1 eV of the edge.", "The masses are averaged over magnetic domains.", "Spin–orbit coupling on its heavy atoms can change the masses markedly.", "The moments are held in their order, which a real crystal may have lost at 300 K. Another order, even of nearly the same energy, can halve or double a heavy mass.", "These masses can depend strongly on the U, and with the same U two codes differed by a quarter in one of our tests. Real carriers in such a crystal may hop as small polarons, which are left out.", "The remaining notes are on the crystal's structure and ground state.", "Nearly all the compounds of Po from which the hull is built are copies of like elements' compounds, so a missing competing phase is likelier than usual.", "In our tests on oxides, the gap in r²SCAN with a U missed measured ones by 0.5 eV on average, and was about as often too wide as too narrow.", "r²SCAN+U can choose the wrong magnetic order, or give one to a crystal that really has none."], "caution": "The crystal's structure or ground state is in some doubt; see the notes after the results.", "structure": {"cell": {"a": 5.52, "b": 5.726, "c": 9.573, "beta": 124.44}, "sites": [["Ca", "4e", 0.231, 0.0574, 0.7482], ["Co", "2a", 0, 0, 0], ["Po", "2d", 0.5, 0, 0.5], ["O", "4e", 0.1457, 0.1966, 0.4472], ["O", "4e", 0.2475, 0.7045, 0.4415], ["O", "4e", 0.3591, 0.0415, 0.2514]], "relaxed_in": "r²SCAN+U (U = 2.3 eV on Co)", "starting_structure": "a guess, made by putting other elements into another crystal's structure, with its cell estimated from like compounds, by learned potentials and a fit to DFT's volumes"}, "values": {"electron_mass_mₑ": 0.75, "electron_masses_by_direction_mₑ": {"along b": 0.64, "at 6° from the normal to the ab plane": 0.78, "at 6° from a": 0.88}, "electron_density_of_states_mass_mₑ": 0.73, "effective_density_of_conduction_states_at_300_K_per_cm3": 1.6e+19, "distance_to_the_next_conduction_band_of_its_spin_eV": 0.81, "hole_mass_mₑ": 2.3, "hole_masses_by_direction_mₑ": {"along b": 2.0, "at 16° from c": 2.3, "at 16° from the normal to the bc plane": 2.6}, "hole_density_of_states_mass_mₑ": 2.9, "effective_density_of_valence_states_at_300_K_per_cm3": 1.3e+20, "distance_to_the_next_valence_band_of_its_spin_eV": 0.0}, "ground_state": {"method": "r²SCAN+U", "program": "dft", "energy_above_hull_meV_per_atom": 54, "magnetic_order": "antiferromagnetic"}, "notes_on_the_results": {"notes": ["The magnetic cell is twice as large as the crystal's primitive cell. That folds the bands, so the next band can be the same one, brought from another wavevector.", "The remaining notes are on the crystal's structure and ground state.", "The ground state's band edges weren't searched for again with spin–orbit coupling, so its gap with that may be too wide."]}, "run_times": {"this_property": ["r²SCAN+U single point with band energies, 7 runs (40 atoms, 96 k-points, spin-polarised): from 4.2 min (bands at 56 k-points) to 12 min (bands at 160 k-points) on 16 vCPUs (Intel Xeon), summing to 50 min.", "BoltzTraP2, band interpolation and Boltzmann transport (40 atoms, 12 bands, 578 irreducible k-points): 5 s on 4 vCPUs (AMD EPYC).", "Together these used 13 vCPU-hours."]}}